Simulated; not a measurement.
{"formula": "Sc3MoO7", "space_group": "C222_1", "property": "a calculation that gave no result", "of": {"calculation": "magnetocrystalline anisotropy", "settings": {"functional": "r2SCAN", "self-consistent": false}}, "method": {"name": "magnetocrystalline anisotropy, for the crystal as relaxed in r²SCAN+U (U = 2.7 eV on Mo)", "program": "dft"}, "notes": ["The remaining notes are on the crystal's structure and ground state.", "The gap in r²SCAN+U may be too narrow, but a U on Mo or W can also open a gap in a crystal that is really a metal.", "r²SCAN+U can choose the wrong magnetic order, or give one to a crystal that really has none.", "A U can give moments to a compound with one d electron that really has none, as it does the metal SrVO₃, and VO₂, whose ions really pair."], "caution": "The crystal's structure or ground state is in some doubt; see the notes after the results.", "structure": {"cell": {"a": 7.177, "b": 9.969, "c": 7.013}, "sites": [["Sc", "4a", 0.0437, 0, 0], ["Sc", "8c", 0.2298, 0.2653, 0.7571], ["Mo", "4a", 0.5055, 0, 0], ["O", "4b", 0, 0.1299, 0.25], ["O", "4b", 0, 0.5872, 0.25], ["O", "4b", 0, 0.8596, 0.25], ["O", "8c", 0.188, 0.3685, 0.0436], ["O", "8c", 0.2114, 0.3763, 0.4702]], "relaxed_in": "r²SCAN+U (U = 2.7 eV on Mo)", "starting_structure": "a calculated one from the Alexandria database"}, "ground_state": {"method": "r²SCAN+U", "program": "dft", "energy_above_hull_meV_per_atom": 78, "magnetic_order": "ferromagnetic", "kind_of_order_is_decided_in_this_method": false}, "notes_on_the_results": {"notes": ["The anisotropy is not settled, since r²SCAN loses the gap that the crystal has in its ground state; and since the spins' response to spin–orbit coupling could not be solved in second variation. The finest k-mesh has 180 points, with a smearing of 0.1 eV.", "The remaining notes are on the crystal's structure and ground state.", "The magnetic order is undecided, since the lowest states are too close to rank with confidence.", "The gap depends on the order: in r²SCAN+U and on the same k-points, another state, with opposed spins and no net moment, has a gap that is 0.27 eV wider."]}, "run_times": {"this_calculation": ["r²SCAN single point with force-theorem magnetic anisotropy, stopped by an error (22 atoms, 48 k-points, spin-polarised): 37 s on 16 vCPUs (AMD EPYC).", "r²SCAN single point (22 atoms, 48 k-points, spin-polarised): 55 s on 4 vCPUs (AMD EPYC).", "r²SCAN single point (22 atoms, 180 k-points, spin-polarised): 61 s on 16 vCPUs (AMD EPYC).", "pymatgen, Ewald sums of magnetic dipoles: 1 s on 4 vCPUs (AMD EPYC).", "Together these used 30 vCPU-minutes."]}}